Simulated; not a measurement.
{"formula": "U4Re7Si6", "space_group": "Im-3m", "property": "relaxed structure and formation energy", "method": {"name": "r²SCAN", "program": "dft", "known_error": "On compounds of Pa to Cm in our tests, with or without rVV10, it missed over 50 measured formation enthalpies by 0.07 to 0.08 eV per atom and 147 volumes by 2.2% on average."}, "notes": ["A learned potential took the relaxation's first steps, and DFT finished it. No distortion of lower symmetry was looked for, except any that an order of spins or orbitals brings, so the crystal may be unstable against one.", "The values with spin–orbit coupling rest on a further run, with no atom moved and the spins started along c. All the others leave it out. With Pa to Cm we haven't tested the coupling's effect on the formation energy, which can differ much between functionals.", "The hull is built from a list of measured and predicted phases of these elements, in the same method. Most of those were relaxed by a learned potential and then loosely by DFT, which in a few left the potential's cell as it was.", "In our tests the cohesive energies of 22 transition metals missed by 0.4 eV per atom on average, and a compound carries its elements' errors in proportion.", "In our tests the cohesive energies of Th to Cm missed by up to 1 eV per atom.", "The states at the Fermi level are averaged over about 0.1 eV.", "A label such as Re1 counts that element's sites, in the structure's order.", "The formation energy is relative to α-U, hcp Re and diamond Si.", "Our list of phases has no other structure of this formula, so none was compared.", "A partly filled 5f shell has several states in r²SCAN, and a calculation can end in one that is up to 0.1 eV per atom above the lowest, with another gap and another ranking of the magnetic orders. In our tests, r²SCAN's volumes for metals with moments on uranium ran from 4% too small to 7% too large.", "The moments on uranium are the spins alone, without the orbital moment, which opposes the spin and is usually as large or larger. The real moments on uranium, and their order, may be quite different, and in many such metals they vanish.", "Uranium has no stable isotope, so this crystal is radioactive.", "DFT can miss strong correlation in the 5f bands of uranium, so the real states at the Fermi level may be quite different.", "r²SCAN can give a metal moments that are too large, or that the real one lacks, and can choose the wrong order."], "structure": {"cell": {"a": 8.224}, "sites": [["U", "8c", 0.25, 0.25, 0.25], ["Re", "2a", 0, 0, 0], ["Re", "12d", 0.25, 0, 0.5], ["Si", "12e", 0.3115, 0, 0]], "relaxed_in": "r²SCAN", "before_relaxation": {"source": "a measured one from the Crystallography Open Database", "space_group": "Im-3m", "cell": {"a": 8.224}, "sites": [["U", "8c", 0.25, 0.25, 0.25], ["Re", "2a", 0, 0, 0], ["Re", "12d", 0.25, 0, 0.5], ["Si", "12e", 0.29, 0, 0]]}}, "values": {"formation_energy_eV_per_atom": -0.485, "energy_above_hull_meV_per_atom": 0, "cohesive_energy_eV_per_atom": 6.52, "band_gap_eV": 0.0, "states_at_fermi_level_per_eV_per_atom": 0.51, "unenhanced_sommerfeld_coefficient_mJ_per_K2_per_mol_of_atoms": 1.21, "density_g_per_cm3": 14.48, "volume_Å3_per_atom": 16.36, "magnetic_order": "ferromagnetic", "kind_of_order_is_decided_in_this_method": true, "net_moment_μB_per_formula_unit": 2.36, "formation_energy_with_spin_orbit_eV_per_atom": -0.526, "band_gap_with_spin_orbit_eV": 0.0, "states_at_fermi_level_with_spin_orbit_per_eV_per_atom": 0.61, "dimensions_of_bonding": 3, "is_polar": false, "nearest_neighbours_Å": {"Re–Si": 2.56, "U–Re": 2.91}, "neighbours": {"U": "8 Re (6 at 2.91 and 2 at 3.56 Å) and 6 Si at 2.95 Å", "Re1": "6 Si at 2.56 Å and 8 U at 3.56 Å", "Re2": "4 Si at 2.58 Å, 4 U at 2.91 Å and 4 Re at 2.91 Å", "Si": "5 Re (1 at 2.56 and 4 at 2.58 Å) and 4 U at 2.95 Å"}, "shortest_distances_of_other_pairs_Å": {"Si–Si": 3.1}, "lowest_mixture_of_other_formulas": [{"formula": "URe4Si2", "space_group": "Cmmm", "share_of_atoms": 0.573, "formation_energy_eV_per_atom": -0.434, "structure_is_from": "Alexandria"}, {"formula": "U2Re3Si5", "space_group": "P4/mnc", "share_of_atoms": 0.281, "formation_energy_eV_per_atom": -0.497, "structure_is_from": "the Materials Project"}, {"formula": "U2Si", "space_group": "C2/c", "share_of_atoms": 0.146, "formation_energy_eV_per_atom": -0.344, "structure_is_from": "our own calculations"}], "energy_above_that_mixture_meV_per_atom": -46}, "measured": ["Measured at an unlisted temperature: a = 8.224 Å (Dopovidi Akademii Nauk Ukrains'koi RSR, Seriya A: Fiziko-Matematichni Ta Tekhnichni Nauki 40, 359, 1978; COD 1534142). The relaxed volume is the same. In the measured cell, the relaxed fractional coordinates put every atom within 0.18 Å of its measured place. One Re atom's 6 nearest Si in the measured crystal lie at a mean of 2.38 Å, and in the relaxed one the same atoms lie at a mean of 2.56 Å. Either the calculation or the measurement may be at fault, since published coordinates are often much less sure than the cell.", "Measured: volume 16.36 Å³/atom (diffraction)."], "notes_on_the_results": {"notes": ["The relaxed crystal is itself among the listed phases, one from the Materials Project, and the Materials Project or the COD lists a sample in its space group.", "Spin–orbit coupling takes its largest spin moment from 0.75 to 0.51 μB."]}, "run_times": {"relaxation_and_ground_state": ["r²SCAN single point, 3 runs (17 atoms): from 16 s (6×6×6 k-mesh, light settings) to 53 s (6×6×6 k-mesh, spin-polarised, light settings) on 4 vCPUs (AMD EPYC), summing to 1.7 min.", "r²SCAN single point, 6 runs (spin-polarised): from 42 s to 3.3 min (both of those: 17 atoms, 7×7×7 k-mesh) on 16 vCPUs (AMD EPYC), summing to 9.9 min.", "r²SCAN relaxation (17 atoms, 6×6×6 k-mesh, spin-polarised, 5 steps): 66 s on 16 vCPUs (AMD EPYC).", "r²SCAN single point with band energies (17 atoms, 7×7×7 k-mesh, bands at 47 k-points, spin-polarised): 38 s on 16 vCPUs (AMD EPYC).", "r²SCAN single point with density of states (17 atoms, 4×4×4 k-mesh, 8×8×8 k-mesh for the density of states, spin-polarised): 25 s on 16 vCPUs (AMD EPYC).", "r²SCAN+SOC single point with density of states (17 atoms, 4×4×4 k-mesh, 8×8×8 k-mesh for the density of states): 5.6 min on 16 vCPUs (AMD EPYC).", "Together these used 4.8 vCPU-hours."]}}